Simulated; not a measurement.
{"formula": "SrMg5Pd2", "space_group": "Immm", "property": "optical response and colour of a metal", "method": {"name": "r²SCAN", "program": "dft", "known_error": "In our tests on 21 metals, its reflectance near 633 nm missed the measured one by 4 percentage points in the median, but by 19 to 28 in copper, TiN and AuAl₂, and in an earlier test by 38 in VN."}, "notes": ["The spectrum is that of independent particles, without local fields or spin–orbit coupling. The free electrons' damping isn't calculated, but taken as 0.1 eV. The transitions between bands are smeared by 0.1 eV, and their lifetimes, which would smooth peaks and dips, are left out.", "A reflectance is a flat surface's at normal incidence, and the colour is that of its mirror reflection in daylight. They and ε are means over polarisations. The film is free-standing and has that mean ε, and the sunlight is AM1.5G. The sphere is far smaller than the wavelength, and a value for a range is a mean over photon energy.", "The lowest plasmon is taken as the first energy at which ε₁ rises through zero with an ε₂ under 2, or under 5 if that zero is sharp. The strongest peak of energy loss can lie far higher. Over 8 eV ε₁ often grazes zero, so the plasmon can be many eV wide, and another zero could have counted. Its energy hasn't been tested against measurement."], "structure": {"cell": {"a": 4.338, "b": 8.17, "c": 10.343}, "sites": [["Sr", "2a", 0, 0, 0], ["Mg", "2d", 0.5, 0, 0.5], ["Mg", "8l", 0, 0.1841, 0.3348], ["Pd", "4j", 0.5, 0, 0.2485]], "relaxed_in": "r²SCAN", "starting_structure": "a calculated one from the Alexandria database"}, "values": {"unscreened_plasma_energy_of_free_electrons_eV": 5.51, "least_unscreened_plasma_energy_over_polarisations_eV": 5.15, "polarisation_of_plasmon_and_onset": "along a", "lowest_plasmon_eV": 8.41, "interband_onset_eV": null, "reflectance_percent": {"450 nm": 69, "550 nm": 79, "633 nm": 81, "650 nm": 82}, "permittivity_at_633_nm": {"ε1": -15, "ε2": 7.1}, "interband_ε2": {"0.5 eV": 112, "0.75 eV": 51, "1 eV": 31, "1.25 eV": 21, "1.5 eV": 13, "2 eV": 6.6, "3 eV": 3.9, "5 eV": 2.1}, "plasmonic_quality_−ε1/ε2_at_633_nm": 2.1, "colour_CIELAB": {"L*": 91, "a*": -2, "b*": 8, "C*": 8}, "sunlight_absorbed_by_an_opaque_piece_percent": 20, "daylight_through_a_10_nm_film_percent": 44, "width_of_hyperbolic_range_eV": 0.0, "absorption_of_a_small_sphere_in_water_um2_per_um3": {"400 to 700 nm": 33, "700 to 1350 nm": 2.4}, "mean_interband_ε2_from_800_to_2500_nm": 39}, "ground_state": {"method": "r²SCAN", "program": "dft", "energy_above_hull_meV_per_atom": 12, "magnetic_order": "none"}, "notes_on_the_results": {"notes": ["The free electrons' plasma energy is 5.51 eV (5.8 along a, 5.5 along b and 5.1 along c). The plasmon is given for light polarised along a, where the crystal conducts best. With the transitions between bands, the lowest plasmon lies at 8.41 eV, where that polarisation's ε₁ rises through zero and ε₂, with the free electrons' part, is 1.1.", "For light polarised along a, the ε₂ of the transitions between bands is already over 1 at 0.3 eV, the lowest energy that is looked at, so no onset is given. A clear window, in which it stays under 1 just above the plasmon, is looked for only where the plasmon lies under 5 eV.", "At 633 nm, depending on the polarisation, it reflects 82% along a, 83% along b and 78% along c, a contrast of 4 points by the unrounded values.", "Between 0.5 and 5 eV, a small sphere of it in water absorbs with its most prominent peak at 4.76 eV, where its cross-section for each volume is 186 μm² per μm³ and ε is −2.5 + 2.0i for the polarisation that absorbs most. The sphere's plasmon needs ε₁ near −3.5 and a small ε₂."]}, "run_times": {"this_property": ["r²SCAN single point with independent-particle optics (8 atoms, 360 k-points, 117 bands, k·p interpolation between the k-points): 94 s on 4 vCPUs (AMD EPYC)."]}}